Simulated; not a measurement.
{"formula": "LaNi2Ge", "space_group": "P6_3/mmc", "property": "orbital make-up of the electronic states", "method": {"name": "r²SCAN, with Löwdin's projections of the states", "program": "our DFT code", "known_error": "In our tests on 61 crystals, our DFT code and VASP agreed within 0.05 eV on a centre and 1 point on a share nine times in ten, but another choice of orbitals often changes a share by 10 to 60% of itself, and typically moves a centre by 0.1 eV, or by 0.3 for an early metal's d and 0.7 for a metal's p."}, "notes": ["Our DFT code projects the states on free atoms' orbitals, made orthogonal by Löwdin's method, and our own script averages over energy, so counts and shares are approximate.", "A shell's centre is the mean energy of the middle 80% of its filled states, over all its element's atoms, and its marks are the means around their 10% and 90% points. Its count includes its share of the bonds, so a formally empty shell has one too.", "Energies are from the Fermi level, and states are counted down to −12 eV, or −17 for La 5d, Ge 4s and Ge 4p. A shell may have gaps between its marks, so its centre is a mean and needn't be a level. Weight in a distant band can pull a mark far out, and the centre too.", "Densities of states are of both spins, and are converged to about 5%, except beside narrow peaks and in dips. Those at the Fermi level are averaged over about 0.1 eV, so beside a steep edge they take in its tail.", "The rest of the states lies in shells that aren't named, such as most elements' outer s, or in no orbital, as between the atoms. Most metals' empty p shells aren't projected on, so their neighbours' counts and shares take in part of that weight.", "The d shell of La is wide enough to take in part of the neighbours' states, so its weight in the filled states and at the Fermi level can be too high.", "The f shell of La is empty in the free atom, so its count is mixed in from other states, and its weight in the filled states and at the Fermi level depends much on the projection."], "values": {"filled_shells": {"La 5d": {"electrons_per_atom": 2.1, "centre_eV": -2.47, "lower_mark_eV": -6.8, "upper_mark_eV": -0.3}, "La 4f": {"electrons_per_atom": 0.2, "centre_eV": -1.78, "lower_mark_eV": -4.1, "upper_mark_eV": -0.3}, "Ni 3d": {"electrons_per_atom": 8.9, "centre_eV": -1.99, "lower_mark_eV": -3.4, "upper_mark_eV": -1.0}, "Ge 4s": {"electrons_per_atom": 1.4, "centre_eV": -9.5, "lower_mark_eV": -10.2, "upper_mark_eV": -6.2}, "Ge 4p": {"electrons_per_atom": 3.2, "centre_eV": -3.45, "lower_mark_eV": -5.5, "upper_mark_eV": -0.7}}, "states_at_the_fermi_level_per_eV_per_atom": 0.63, "mean_states_per_eV_per_atom_in_ranges_from_the_fermi_level": {"−1.5 to 0 eV": 1.3, "−0.3 to 0 eV": 0.68, "0 to 0.3 eV": 0.69, "0 to 1.5 eV": 0.69}, "shares_at_the_fermi_level_percent": {"Ni 3d": 45, "La 5d": 27, "Ge 4p": 15, "La 4f": 2, "Ge 4s": 1, "the rest": 9}, "states_at_the_fermi_level_per_eV_per_atom_of_its_element": {"La 5d": 0.69, "La 4f": 0.059, "Ni 3d": 0.56, "Ge 4s": 0.02, "Ge 4p": 0.38}}, "structure": {"cell": {"a": 4.111, "c": 9.868}, "sites": [["La", "2c", "1/3", "2/3", 0.25], ["Ni", "4f", "1/3", "2/3", 0.5448], ["Ge", "2a", 0, 0, 0]], "relaxed_in": "r²SCAN", "starting_structure": "a calculated one from the Alexandria database"}, "ground_state": {"method": "r²SCAN", "program": "our DFT code", "energy_above_hull_meV_per_atom": 34, "magnetic_order": "none"}, "notes_on_the_results": {"notes": ["Within 1.5 eV of the Fermi level the density of states, per eV and atom and averaged over about 0.1 eV, is highest (3.83) at −1.30 eV. It stays above half of that from −1.58 to −1.12 eV, which reaches beyond those 1.5 eV. Within 1.5 eV of the Fermi level it is lowest (0.32) at +0.90 eV.", "The remaining notes are on the crystal's structure and ground state.", "Another structure of this formula, one built by analogy with a form of LaNi₂Si, in space group R-3m, lies 7 meV per atom below the crystal."]}, "run_times": {"this_property": ["Our DFT code, r²SCAN single point with density of states (8 atoms, 400 k-points, 2,268-point k-mesh for the density of states): 56 s on 4 vCPUs (Intel Xeon)."]}}